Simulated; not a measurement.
{"formula": "IrPdPt6", "space_group": "P4/mmm", "property": "Mössbauer parameters", "of": {"nucleus": "193Ir"}, "method": {"name": "r²SCAN", "program": "dft", "known_error": "These runs use the DFT code's usual PAW data, as the ground state did."}, "notes": ["The hyperfine field rests on the calculated magnetic order, leaves out its orbital and dipolar parts, which can be as large, and isn't given as a value. It has hardly been tested at this nucleus, and may be several times off.", "Spin–orbit coupling is left out, which can move the gradients at and beside Ir and Pt. In our tests it moved some heavy elements' by next to nothing, and Bi's in Bi₂Se₃ by over half.", "The gradients are those of the magnetic state, whose order, uneven filling of the orbitals or slight distortion can give a site a gradient or an asymmetry that the structure's symmetry forbids."], "caution": "The crystal's structure or ground state is in some doubt; see the notes after the results.", "values": {"sites": {"Ir": {"isomer_shift_mm_per_s": -0.71, "quadrupole_splitting_mm_per_s": 0.1, "Vzz_1e21_V_per_m2": 0.64, "asymmetry": 0, "Vzz_axis": "along c", "contact_hyperfine_field_T": null}}}, "structure": {"cell": {"a": 3.926, "c": 7.841}, "sites": [["Ir", "1a", 0, 0, 0], ["Pd", "1b", 0, 0, 0.5], ["Pt", "1c", 0.5, 0.5, 0], ["Pt", "1d", 0.5, 0.5, 0.5], ["Pt", "4i", 0, 0.5, 0.2469]], "relaxed_in": "r²SCAN", "starting_structure": "a calculated one from the Alexandria database"}, "ground_state": {"method": "r²SCAN", "program": "dft", "energy_above_hull_meV_per_atom": 37, "magnetic_order": "ferromagnetic"}, "notes_on_the_results": {"notes": ["The parameters are for atoms at rest. Velocities are for the γ ray of 73 keV. The splitting has the sign of eQVzz, for the ground level's tabulated quadrupole moment Q of +751 mb (Stone, IAEA, INDC(NDS)-0833, 2021).", "At Ir, a coarser mesh of k-points changes the quadrupole splitting by 0.02 mm/s.", "At Ir the calculation gives a contact hyperfine field of −24.0 T, counted as positive along the crystal's net spin moment.", "By Löwdin's projections in the DFT code, Ir's d orbitals hold 7.88 electrons, and dxy + dx²−y² − (dxz + dyz)/2 − dz² is +0.02, with z along the axis of Vzz. These counts move charge from anions to cations, so they compare only between sites with like neighbours, and to about 0.03 electron. A positive imbalance makes Vzz more positive, but uneven p orbitals, which aren't counted, often outweigh it.", "The isomer shift is against Ir metal, from the density at the nucleus by a straight line that is fitted to the measured shifts of 7 sites. So few sites make the known error itself unsure, and five of them are complex ions, which we calculated in salts of our own choice.", "The remaining notes are on the crystal's structure and ground state.", "DFT often gives a metal weak moments that the real one lacks, so this one's may not be real.", "The ground state leaves out spin–orbit coupling, which is strong on Ir, and can change or remove the moments, and with them the order and any gap."]}, "run_times": {"this_property": ["r²SCAN single point with electric field gradients (8 atoms, 3,150 k-points, spin-polarised): 32 s on 16 vCPUs (Intel Xeon).", "r²SCAN single point with electric field gradients on a coarser k-mesh as a check (8 atoms, 1,536 k-points, spin-polarised): 1.8 min on 4 vCPUs (Intel Xeon).", "r²SCAN single point (8 atoms, 810 k-points, spin-polarised): 1.7 min on 4 vCPUs (AMD EPYC).", "Together these used 23 vCPU-minutes."]}}